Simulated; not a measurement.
{"formula": "Mg2AlTaN4", "space_group": "Pmn2_1", "property": "spin–orbit splittings at the band edges", "method": {"name": "r²SCAN with spin–orbit coupling", "program": "dft", "known_error": "In our tests on 11 semiconductors with no atom heavier than tellurium, r²SCAN's split-off energies were typically 5% under the measured ones (in Carrier and Wei, arXiv:cond-mat/0403409), while its gaps are usually too narrow, and its spin splittings have had only one test against measurement (Sakano et al., arXiv:1205.3005)."}, "notes": ["The bands, and so the gap, were made self-consistent with spin–orbit coupling, with no atom moved.", "Coordinates of k are in the reciprocal axes of the conventional cell.", "The remaining notes are on the crystal's structure and ground state.", "The gap in r²SCAN is typically 20 to 30% too narrow, by our tests."], "structure": {"cell": {"a": 6.572, "b": 5.822, "c": 5.156}, "sites": [["Mg", "4b", 0.2498, 0.1669, 0], ["Al", "2a", 0, 0.3327, 0.4915], ["Ta", "2a", 0, 0.6586, 0.9934], ["N", "2a", 0, 0.3492, 0.1252], ["N", "2a", 0, 0.6388, 0.6194], ["N", "4b", 0.2466, 0.1827, 0.589]], "relaxed_in": "r²SCAN", "starting_structure": "a calculated one from the Alexandria database"}, "values": {"r²SCAN_gap_without_the_coupling_eV": 3.94, "r²SCAN_gap_with_the_coupling_eV": 3.86, "valence_top_at": "near k = (0, 0, 0.44)", "conduction_bottom_at": "near k = (0, 0.33, 0)", "valence_spin_splitting_meV": 0, "conduction_spin_splitting_meV": 160}, "ground_state": {"method": "r²SCAN", "program": "dft", "energy_above_hull_meV_per_atom": 54, "magnetic_order": "none"}, "notes_on_the_results": {"notes": ["Without the coupling, neither edge is a threefold level that lies clear of the other bands, so no split-off energy is given.", "Spins at the valence edge: the band's two branches lie within 1 meV of each other. The edge lies 0.076 Å⁻¹ from the zone-boundary point k = (0, 0, 0.5), where time reversal makes them meet, and 15 meV higher than the band there. That is more than the splitting, so the edge has been moved by something else, and no linear coefficient describes it.", "Spins at the conduction edge: the band's two branches lie 155 meV apart. The edge lies 0.180 Å⁻¹ from the zone-boundary point k = (0, 0.5, 0), where time reversal makes them meet, and 105 meV lower than the band there. The mean of the two branches is lower at the edge too, and without the coupling the edge already lies 0.24 Å⁻¹ from that point. So it has been moved by something besides the splitting, and no linear coefficient describes it. Close to that point the band's branches part by 2αk, with α of 1.05 eV Å along [0 1 0] and next to nothing across it, which doesn't count as the edge's."]}, "run_times": {"this_property": ["r²SCAN+SOC single point with band energies (16 atoms, 48 k-points, with a search for the band edges over many further k-points): 29 s on 16 vCPUs (AMD EPYC)."]}}